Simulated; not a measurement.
{"formula": "ZrCu4In", "space_group": "F-43m", "property": "Bader charges", "method": {"name": "r²SCAN, with Bader's analysis of the density", "program": "our DFT code", "known_error": "In our tests on over 100 crystals, our DFT code's and VASP's mean charges of an element differed by 0.01 e in the median, and by about 0.3 e at most, in perchlorates, where our DFT code's match a calculation with all the electrons."}, "notes": ["A Bader charge is not an oxidation state: in a salt it's usually smaller, and in an alloy it also counts how the atoms share the space.", "Our own script averages the atoms' charges, and gives any maximum of the density on a bond between two like atoms of a non-metal or metalloid to those atoms.", "Electrons between the atoms, as in an electride, count as an atom's unless the density has a maximum there."], "structure": {"cell": {"a": 7.041}, "sites": [["Zr", "4a", 0, 0, 0], ["Cu", "16e", 0.6253, 0.6253, 0.6253], ["In", "4c", 0.25, 0.25, 0.25]], "relaxed_in": "r²SCAN", "starting_structure": "a calculated one from the Alexandria database"}, "values": {"mean_charges_e": {"Zr": 1.48, "Cu": -0.38, "In": 0.05}, "mean_basin_volumes_Å3": {"Zr": 14.6, "Cu": 13.5, "In": 18.6}}, "ground_state": {"method": "r²SCAN", "program": "our DFT code", "energy_above_hull_meV_per_atom": 27, "magnetic_order": "none"}, "run_times": {"this_property": ["Our DFT code, r²SCAN single point with Bader charges (6 atoms, 1,024 k-points): 14 s on 4 vCPUs (AMD EPYC)."]}}